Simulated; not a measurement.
{"series": "the Ti 2p line of Ti that is bonded to three N and one O at an interface, from that of the TiN electrode there, by the stack", "what_changes": "the stack, and the atom's own place and strain", "about": "These values are gathered from the members' own records, and the series may have further members that aren't given here. A pair of members is compared in the methods that have both. The methods disagree on it if two put it in opposite orders, each by more than any stated margin, and it's otherwise too close to tell if one is within that margin. Signs are counted likewise. A percentage is null where the mean size is within the margin. Agreement between methods doesn't show that they're right.", "quantities": [{"quantity": "its shift, in eV", "methods_and_checks": ["XPS binding energies by ΔSCF in VASP 6.6.1, with plane waves to 420 eV and PAW potentials, in the meta-GGA r²SCAN, the meta-GGA LAK and the GGA PBEsol, each self-consistent. A binding energy is the total energy with one core electron taken from one atom, less the ground state's, with the atoms held. The valence electrons relax about the hole. The hole is spherical and has no spin, and the other core electrons are frozen, so there are no multiplets, spin–orbit splittings, satellites or widths. The structures were relaxed beforehand in our DFT code's r²SCAN. The runs have the one k-point (¼, ¼, 0), 0.2 eV of Gaussian smearing and no spin. The electron goes to the Fermi level, so the cell stays neutral. The hole's periodic images are removed by this study's own model of a Gaussian charge between grounded plates, with the oxide's calculated optical permittivity. The metal's electrons screen the hole, partly on its own atom, whose gain is counted in the bands within about 1 eV of the Fermi level. Holes are made only in the metal and within about 5.5 Å of it, since in so small a cell a further one and its images can pull the oxide's conduction band down to the Fermi level. Each binding energy is calculated as a difference from the same line in a gas, and put on an absolute scale by the measured Ti 2p₃/₂ at 465.4 eV in TiCl₄ (as given in Kahk, Faraday Discuss., 236, 364, 2022). A shift uses no measured value. Against measurements, this study's HSE06 values (r²SCAN's at metals) were off on average by 0.32 eV (28.4%) in 55 shifts of atoms at interfaces or defects (with the right sign in 50 of the 51 of 0.3 eV or more), 0.33 eV (12.1%) in 16 shifts between layers (with the right sign in 16 of the 16 of 0.3 eV or more) and 0.42 eV (42% of a typical shift of 1 eV) in 38 lines counted from another element's or from a metal's Fermi level. Our marks are 25% with nine right signs in ten for each of the first two groups, and 0.5 eV for the third. By those, the first misses. Without GeO₂'s values, whose miss led us to change Ge's PAW file, the first group was 0.29 eV (26.6%) off, and the first misses. 49 more measured values have no calculated one. A measured peak's assignment to a bonding is itself often inferred, and some were measured on another shell, as Ga's and Ge's 3d. As a test of the frozen core, HSE06's shifts between gas molecules were set against all-electron ΔSCF in PySCF: Ti 2p was, in one shift, 0.29 eV (7%) too large. Each value is one atom's, in one small model, and atoms of one bonding differ by a few tenths of an eV in a glass. The core is frozen but for the hole."], "members": [{"member": "Ti13 in a stack of orthorhombic Hf₀.₅Zr₀.₅O₂ between TiN(111) electrodes, in the electrode's outer plane at interface 2", "r²SCAN": -0.58, "LAK": -0.56, "PBEsol": -0.58}, {"member": "Ti4 in a stack of monoclinic HfO₂(001) between TiN(111) electrodes, in the electrode's outer plane at interface 2", "r²SCAN": -0.66, "LAK": -0.64, "PBEsol": -0.68}], "agreement": {"margin": 0.1, "all methods": {"on_each_member's_sign": {"agree": 2, "disagree": 0}, "on_each_pair's_order": {"agree": 0, "disagree": 0, "too_close_to_tell": 1}}, "LAK against r²SCAN": {"on_each_member's_sign": {"agree": 2, "disagree": 0}, "on_each_pair's_order": {"agree": 0, "disagree": 0, "too_close_to_tell": 1}, "mean_difference": 0.02, "mean_absolute_difference_as_percent_of_the_mean_size": 3.2, "mean_absolute_difference_in_changes_between_members_as_percent_of_their_mean_size": null}, "PBEsol against r²SCAN": {"on_each_member's_sign": {"agree": 2, "disagree": 0}, "on_each_pair's_order": {"agree": 0, "disagree": 0, "too_close_to_tell": 1}, "mean_difference": -0.01, "mean_absolute_difference_as_percent_of_the_mean_size": 1.6, "mean_absolute_difference_in_changes_between_members_as_percent_of_their_mean_size": null}}}]}